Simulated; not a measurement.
{"formula": "Rb3Dy3HfS8", "space_group": "R-3m", "property": "relaxed structure and formation energy", "method": {"name": "r²SCAN+rVV10", "program": "our DFT code"}, "notes": ["A learned potential took the relaxation's first steps, and DFT finished it. No distortion of lower symmetry was looked for, except any that an order of spins or orbitals brings, so the crystal may be unstable against one.", "The hull is built from a list of measured and predicted phases of these elements, in the same method. Most of those were relaxed by a learned potential and then loosely by DFT, which in a few left the potential's cell as it was.", "A label such as S1 counts that element's sites, in the structure's order.", "The formation energy is relative to bcc Rb, hcp Dy (taken without spin, though weak 5d moments would lower that metal by about 20 meV per atom in r²SCAN with 4f frozen), hcp Hf and orthorhombic S₈.", "Our list of phases has no other structure of this formula, so none was compared.", "Dy is calculated as trivalent, with its 4f electrons held in the core, so their moment and levels are left out. Its PAW file is pslibrary's, regenerated with an added f projector that was set by agreement with VASP.", "Holding 4f in the core leaves false steps in formation energy from one lanthanide to the next. The energy above the hull mostly cancels these steps. A frozen 4f shell overstates the lanthanides' contraction. In our r²SCAN tests against measured cells, insulators' volumes were typically 2% too large with Pr or Nd and 1 to 2% too small with Dy to Tm, against 0.5% too large with Y, La or Lu.", "The gap in r²SCAN+rVV10 is usually too narrow, but the 4f levels that are left out, above all Pr's and Tb's, can really lie inside a wide gap, and make the real one narrower still."], "structure": {"cell": {"a": 7.873, "c": 23.216}, "sites": [["Rb", "9d", 0.5, 0, 0.5], ["Dy", "9e", 0.5, 0, 0], ["Hf", "3a", 0, 0, 0], ["S", "6c", 0, 0, 0.269], ["S", "18h", 0.1575, 0.8425, 0.0618]], "relaxed_in": "r²SCAN+rVV10", "before_relaxation": {"source": "a calculated one from the Alexandria database", "space_group": "R-3m", "cell": {"a": 7.946, "c": 23.51}, "sites": [["Rb", "9d", 0.5, 0, 0.5], ["Dy", "9e", 0.5, 0, 0], ["Hf", "3a", 0, 0, 0], ["S", "6c", 0, 0, 0.2696], ["S", "18h", 0.1571, 0.8429, 0.061]]}}, "values": {"formation_energy_eV_per_atom": -2.113, "energy_above_hull_meV_per_atom": 3, "band_gap_eV": 2.26, "gap_is_direct": true, "least_direct_gap_eV": 2.26, "density_g_per_cm3": 4.71, "volume_Å3_per_atom": 27.7, "magnetic_order_without_4f_moments": "none", "dimensions_of_bonding": 3, "is_polar": false, "nearest_neighbours_Å": {"Hf–S": 2.58, "Dy–S": 2.72, "Rb–S": 3.29}, "neighbours": {"Rb": "6 S at 3.29 Å", "Dy": "6 S (2 at 2.72 and 4 at 2.74 Å) [DyS₆ octahedron, angles 82 to 98°]", "Hf": "6 S at 2.58 Å [HfS₆ octahedron]", "S1": "3 Dy at 2.72 Å and 3 Rb at 3.29 Å", "S2": "1 Hf at 2.58 Å, 2 Dy at 2.74 Å and 2 Rb at 3.29 Å"}, "shortest_distances_of_other_pairs_Å": {"Rb–Rb": 3.94, "Dy–Dy": 3.94, "Dy–Hf": 3.94}, "lowest_mixture_of_other_formulas": [{"formula": "Rb2Dy2HfS6", "space_group": "C2/m", "share_of_atoms": 0.733, "formation_energy_eV_per_atom": -2.092, "structure_is_from": "Alexandria"}, {"formula": "RbDyS2", "space_group": "R-3m", "share_of_atoms": 0.267, "formation_energy_eV_per_atom": -2.182, "structure_is_from": "the Materials Project"}], "energy_above_that_mixture_meV_per_atom": 3}, "notes_on_the_results": {"notes": ["Through its 6 S, Dy shares edges with 4 Dy and 2 Hf. Through its 6 S, Hf shares edges with 6 Dy. That count leaves out Rb.", "The relaxed crystal is itself among the listed phases, one from Alexandria.", "No moments survive from a start with parallel spins.", "The band gap is direct, at Γ.", "A further run with spin–orbit coupling gave no result, since in it the electrons did not reach self-consistency."], "on_the_method": {"known_error": "On compounds with a large volume per atom in our tests, it missed measured formation enthalpies by 0.06 eV per atom and volumes by 1.7% on average. Its competing phases and elements may have used any of our builds. Put on one zero, their energies agreed within 0.13 meV per atom in nine of ten, but about one magnetic run in fifty ended in another state."}}, "run_times": {"relaxation_and_ground_state": ["The learned potential PET-OMat, first guess at the structure, which DFT may not use (15 atoms): 8 s on 4 vCPUs (AMD EPYC).", "Our DFT code, r²SCAN+rVV10 single point, 2 runs (15 atoms): 19 s (25 k-points, spin-polarised) and 20 s (100 k-points) on 4 vCPUs (Intel Xeon).", "Our DFT code, r²SCAN+rVV10 relaxation (15 atoms, 25 k-points, 4 steps): 22 s on 4 vCPUs (Intel Xeon).", "Our DFT code, r²SCAN+rVV10 single point with band energies (15 atoms, 25 k-points, bands at 38 k-points): 9 s on 16 vCPUs (Intel Xeon).", "Our DFT code, r²SCAN+rVV10 single point with band energies (15 atoms, 25 k-points, bands at 3 k-points): 9 s on 4 vCPUs (Intel Xeon)."]}}